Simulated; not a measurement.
{"formula": "HoFeC2", "space_group": "Amm2", "property": "magnetic moments under pressure", "method": {"name": "r²SCAN, from cells of slightly less and more volume with the shape and atoms relaxed, at 0 K", "program": "our DFT code", "known_error": "In our tests of r²SCAN on three strongly magnetic metals, the net moment's fall with pressure was within 12% of the measured one in two of them, but three times too small in YFe₂, and in 29 crystals whose d ln m/d ln V was 1 or more, another meta-GGA found no magnetic order in half, and typically differed by a factor of two in the rest; none of those tests used our PAW files with 4f in the core."}, "notes": ["The remaining notes are on the crystal's structure and ground state.", "Ho is calculated as trivalent, with its 4f electrons held in the core, so their moment and levels are left out. Its PAW file is pslibrary's, regenerated with an added f projector that was set by agreement with VASP.", "r²SCAN puts the magnetic metals Cr, Fe and Co too low in energy beside many of their compounds, so one that has been made can seem unstable, most of all where that element is among its competing phases.", "r²SCAN can give a metal moments that are too large, or that the real one lacks, and can choose the wrong order."], "caution": "The crystal's structure or ground state is in some doubt; see the notes after the results.", "structure": {"cell": {"a": 3.629, "b": 4.509, "c": 5.913}, "sites": [["Ho", "2a", 0, 0, 0], ["Fe", "2b", 0.5, 0, 0.4083], ["C", "4e", 0.5, 0.1574, 0.7144]], "relaxed_in": "r²SCAN", "starting_structure": "a calculated one from the Materials Project"}, "values": {"log_moment_slope_with_log_volume": 1.33, "hydrostatic_bulk_modulus_GPa": 153}, "ground_state": {"method": "r²SCAN", "program": "our DFT code", "energy_above_hull_meV_per_atom": 25, "magnetic_order_without_4f_moments": "antiferromagnetic"}, "notes_on_the_results": {"notes": ["With 2% less and more volume (steps of 0.02 in ln V), and the shape and atoms relaxed, in the same magnetic order, the pressure changes by +3.18 and −2.94 GPa, which is a bulk modulus of 153 GPa. Each 1% of volume changes a by 0.57%, b by 0.21% and c by 0.21%.", "The integral of the spin density's size, which is 0.53 μB per atom, changes by −2.71% when squeezed and by +2.59% when stretched, so d ln m/d ln V is 1.33.", "The remaining notes are on the crystal's structure and ground state.", "Against the structure on which the magnetic orders were first compared, the lowest one's relaxation strains the crystal by up to 1.6%."]}, "run_times": {"this_property": ["Our DFT code, r²SCAN relaxation in a fixed cell, 6 runs (8 atoms, 1,008 k-points, spin-polarised): from 22 s (2 steps) to 57 s (4 steps) on 16 vCPUs (AMD EPYC), summing to 3.6 min."]}}